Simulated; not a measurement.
{"formula": "BaLa", "space_group": "P4/nmm", "property": "magnetic ground state among collinear orders", "method": {"name": "r²SCAN", "program": "dft", "known_error": "On metals with no moment on V to Ni or in an f shell in our tests, it told rightly whether a magnet has a net moment or is an antiferromagnet in 4 of 7, gave moments to 7 of 18 that have no magnetic order, and made weak magnets' moments several times too large. Its competing phases and elements may have used any of our builds. Put on one zero, their energies agreed within 0.13 meV per atom in nine of ten, but about one magnetic run in fifty ended in another state."}, "notes": ["The moments are spins alone, and a site's is that within a sphere whose radius is about 0.4 of its atom's shortest bond.", "r²SCAN can give a metal moments that are too large, or that the real one lacks, and can choose the wrong order."], "caution": "Some of these results are doubtful; see the notes after them.", "values": {"magnetic_order": "ferromagnetic", "kind_of_order_is_decided_in_this_method": true, "net_moment_μB_per_formula_unit": 0.1, "magnetisation_T": 0.012, "site_moments_μB": {"Ba": -0.15, "La": 0.16}, "spin_polarisation_at_fermi_level_percent": -36, "list_of_orders": [{"order": "spins opposed in none of the La–La pairs at 3.71 Å, all of the Ba–La pairs at 4.18 Å and all of the Ba–Ba pairs at 4.67 Å (0.1 μB on La)", "energy_meV_per_magnetic_atom": -2.7}, {"order": "parallel spins on La", "energy_meV_per_magnetic_atom": 0}, {"order": "spins opposed in all of the La–La pairs at 3.71 Å", "energy_meV_per_magnetic_atom": 12.0}]}, "structure": {"origin_choice": 2, "cell": {"a": 4.102, "c": 11.849}, "sites": [["Ba", "2c", 0.25, 0.25, 0.154], ["La", "2c", 0.25, 0.25, 0.6009]], "relaxed_in": "r²SCAN", "starting_structure": "a calculated one from the Alexandria database"}, "ground_state": {"method": "r²SCAN", "program": "dft", "energy_above_hull_meV_per_atom": 86}, "notes_on_the_results": {"notes": ["By their coarse meshes of k-points, the list's energies can be several meV off.", "The polarisation is averaged over about 0.1 eV, and is negative since it favours the minority spin.", "This is the lowest state found from eight collinear starts. The list's distances and energies, per La, are from rougher runs with fewer k-points, on the structure to which parallel spins first relaxed. With the two compared states relaxed and with the full k-points, the best other state lies 5.1 meV per La higher. The list leaves out the state without moments, which lies at +28."]}}